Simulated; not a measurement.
{"formula": "C16H12Cl2CoN8", "space_group": "P-1", "property": "effective masses", "method": {"name": "r²SCAN+rVV10 without spin–orbit coupling or phonons, as the bare bands' conductivity masses, averaged over each edge's carriers at 300 K", "program": "The DFT code and BoltzTraP2 26.3.1", "known_error": "We have no test on magnets or on bands as narrow as its electrons' and holes', whose masses depend strongly on the functional, and whose real carriers often hop as small polarons."}, "notes": ["A carrier's mass is the harmonic mean over directions.", "The distance to the next band is the least at one k-point, among the states within 0.1 eV of the edge.", "A density-of-states mass is that of one band with both spins which would hold as many carriers.", "The moments are held in their order, which a real crystal may have lost at 300 K. Another order, even of nearly the same energy, can halve or double a heavy mass.", "Values are capped at 50 mₑ. A heavier mass is only rough, and the interpolation's noise can make it far too light.", "Coordinates of k are in the reciprocal axes of the conventional cell.", "The remaining notes are on the crystal's structure and ground state.", "Without a U, the gap in r²SCAN+rVV10 of a compound with moments on an open d shell can be several times too narrow.", "r²SCAN+rVV10 can choose the wrong magnetic order, or give one to a crystal that really has none."], "caution": "Some of these results are doubtful; see the notes after them.", "values": {"electron_mass_mₑ": 6.9, "electron_masses_by_direction_mₑ": {"at 16° from [111]": 4.1, "at 10° from [1−11]": 6.5, "at 15° from [10−1]": 24}, "electron_density_of_states_mass_mₑ": 3.3, "effective_density_of_conduction_states_at_300_K_per_cm3": 1.5e+20, "conduction_bottom_at": "zone-boundary point k = (0.5, 0, −0.5)", "distance_to_the_next_conduction_band_of_its_spin_eV": 0.92, "distance_to_the_conduction_bottom_of_the_other_spin_eV": 0.97, "hole_mass_mₑ": 3.5, "hole_masses_by_direction_mₑ": {"along b": 1.2, "at 19° from [111]": "over 50", "at 14° from [10−1]": "over 50"}, "hole_density_of_states_mass_mₑ": 4.8, "effective_density_of_valence_states_at_300_K_per_cm3": 2.6e+20, "valence_top_at": "zone-boundary point k = (0, 0, 0.5)", "distance_to_the_next_valence_band_of_its_spin_eV": 0.08, "distance_to_the_valence_top_of_the_other_spin_eV": 0.47}, "structure": {"cell": {"a": 7.186, "b": 7.44, "c": 8.732, "alpha": 104.83, "beta": 94.56, "gamma": 105.59}, "sites": [["Co", "1a", 0, 0, 0], ["C", "2i", 0.1248, 0.1535, 0.3634], ["C", "2i", 0.2202, 0.6813, 0.9176], ["C", "2i", 0.2361, 0.3801, 0.9247], ["C", "2i", 0.2456, 0.2225, 0.5104], ["C", "2i", 0.3829, 0.132, 0.2291], ["C", "2i", 0.4271, 0.6723, 0.3229], ["C", "2i", 0.4461, 0.2482, 0.5158], ["C", "2i", 0.4854, 0.7992, 0.629], ["N", "2i", 0.1569, 0.8095, 0.913], ["N", "2i", 0.1855, 0.2169, 0.9242], ["N", "2i", 0.1915, 0.1092, 0.2242], ["N", "2i", 0.3132, 0.5561, 0.9205], ["H", "2i", -0.0314, 0.132, 0.3548], ["H", "2i", 0.1837, 0.2539, 0.6196], ["H", "2i", 0.3316, 0.7825, 0.6329], ["H", "2i", 0.4312, 0.0943, 0.1139], ["H", "2i", 0.4227, 0.5216, 0.268], ["H", "2i", 0.4844, 0.757, 0.2427], ["Cl", "2i", 0.1786, 0.6721, 0.3265]], "relaxed_in": "r²SCAN+rVV10", "starting_structure": "a measured one from the Crystallography Open Database"}, "ground_state": {"method": "r²SCAN+rVV10", "program": "dft", "energy_above_hull_meV_per_atom": 307, "magnetic_order": "ferromagnetic", "kind_of_order_is_decided_in_this_method": false}, "notes_on_the_results": {"notes": ["Holes, whose edge lies at the zone-boundary point k = (0, 0, 0.5): 1.19 mₑ along b, 80 at 19° from [111] and 370 at 14° from [10−1], with a harmonic mean of 3.52. Their density-of-states mass, that of one band with both spins which would hold as many carriers as all their valleys do, is 4.75 mₑ. At the edge's own wavevector, the next band of its spin lies 0.14 eV lower. Among the states within 0.1 eV of the edge, that vertical distance falls to about 0.08 eV. The other spin's edge lies about 0.47 eV lower.", "The gap of these bands, 1.34 eV, is well under HSE06's, 3.62, but HSE06 can overstate the gaps of such compounds, so either may be the nearer.", "The remaining notes are on the crystal's structure and ground state.", "Its volume ends 6% smaller than in the measured structure from which it began. The calculation leaves out thermal and zero-point expansion.", "The magnetic order is undecided, since the lowest states are too close to rank with confidence. The spins lie 7.2 Å or more apart and hardly couple, so they would be paramagnetic at all but the lowest temperatures."]}, "run_times": {"this_property": ["r²SCAN+rVV10 single point with band energies, 5 runs (39 atoms, 120 k-points, spin-polarised): from 69 s (bands at 74 k-points) to 1.9 min (bands at 320 k-points) on 16 vCPUs (AMD EPYC), summing to 7.5 min.", "BoltzTraP2, band interpolation and Boltzmann transport (39 atoms, 4 bands, 536 irreducible k-points): 7 s on 4 vCPUs (AMD EPYC).", "Together these used 2.0 vCPU-hours."]}}